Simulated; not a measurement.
{"formula": "Ag3AuS2", "space_group": "R32", "property": "elastic stiffness", "method": {"name": "r²SCAN, from the stresses under strains of about 1% with the atoms relaxed, at 0 K", "program": "dft", "known_error": "In our tests of r²SCAN on semiconductors and insulators without moments, the bulk modulus was typically 6% from the measured one (167 crystals), and the shear modulus 4%, mostly too high (57)."}, "notes": ["The constants are the independent ones, in Voigt's notation, with x along a and y in the plane of a and b.", "The first three moduli are a polycrystal's, as Hill's means of Reuss's and Voigt's bounds, and they give the sound speeds and the Debye temperature. The hydrostatic bulk modulus is a single crystal's, in the limit of zero pressure. The minimum conductivity is Cahill's estimate of what vibrations alone would carry in the same solid fully disordered, at high temperature, and isn't the crystal's.", "An elastically stable crystal can still have unstable vibrations.", "The values leave out spin–orbit coupling.", "The remaining notes are on the crystal's structure and ground state.", "r²SCAN puts Cu's and Ag's filled d levels too high, so such a compound's gap is typically 0.6 to 1.1 eV too narrow, and can close."], "caution": "Some of these results are doubtful; see the notes after them.", "structure": {"cell": {"a": 7.601, "c": 8.554}, "sites": [["Ag", "9d", 0.6073, 0, 0], ["Au", "3a", 0, 0, 0], ["S", "6c", 0, 0, 0.2686]], "relaxed_in": "r²SCAN", "starting_structure": "a calculated one from the Alexandria database"}, "values": {"bulk_modulus_GPa": 47.4, "shear_modulus_GPa": 4.9, "young_modulus_GPa": 14.3, "poisson_ratio": 0.45, "elastically_stable": true, "elastic_constants_GPa": {"C11": 65.9, "C12": 51.1, "C13": 34.6, "C33": 59.4, "C44": 1.8, "C14": -1.3}, "density_g_per_cm3": 6.81, "hydrostatic_bulk_modulus_GPa": 46.8, "bulk_modulus_bounds_GPa": [46.8, 48.0], "shear_modulus_bounds_GPa": [2.9, 6.9], "universal_anisotropy_index": 6.8, "bulk_over_shear_modulus": 9.6, "young_moduli_along_x_y_z_GPa": [22.1, 22.1, 38.9], "linear_compressibilities_along_x_y_z_per_TPa": [5.44, 5.44, 10.5], "longitudinal_sound_speed_km_per_s": 2.82, "transverse_sound_speed_km_per_s": 0.85, "mean_sound_speed_km_per_s": 0.97, "debye_temperature_K": 100, "minimum_lattice_thermal_conductivity_W_per_m_K": 0.3}, "measured": ["Measured on Ag3AuS2 (uytenbogaardtite, R-3c): density 8.3 g/cm³.", "Measured on Ag3AuS2 (uytenbogaardtite, R-3c): density 8.45 g/cm³ (calculated from cell, X-ray)."], "ground_state": {"method": "r²SCAN", "program": "dft", "energy_above_hull_meV_per_atom": 21, "magnetic_order": "none"}, "notes_on_the_results": {"notes": ["The crystal is so anisotropic that its polycrystal's shear modulus, and what follows from that, is only a rough guide.", "The remaining notes are on the crystal's structure and ground state.", "Another structure of this formula, one from the Materials Project in space group I4_132, lies 15 meV per atom below the crystal."]}, "run_times": {"this_property": ["r²SCAN relaxation in a fixed cell for the elastic constants, 5 runs (6 atoms, 128 k-points): from 11 s (2 steps) to 32 s (5 steps) on 4 vCPUs (AMD EPYC), summing to 2.2 min."]}}